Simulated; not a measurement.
{"formula": "RhV2S6", "space_group": "C2/m", "property": "optical response and colour of a metal", "method": {"name": "r²SCAN+rVV10", "program": "dft", "known_error": "In our tests on 21 metals, its reflectance near 633 nm missed the measured one by 4 percentage points in the median, but by 19 to 28 in copper, TiN and AuAl₂, and in an earlier test by 38 in VN."}, "notes": ["The spectrum is that of independent particles, without local fields or spin–orbit coupling. The free electrons' damping isn't calculated, but taken as 0.1 eV. The transitions between bands are smeared by 0.1 eV, and their lifetimes, which would smooth peaks and dips, are left out.", "A reflectance is a flat surface's at normal incidence, and the colour is that of its mirror reflection in daylight. They and ε are means over polarisations. The film is free-standing and has that mean ε, and the sunlight is AM1.5G. The sphere is far smaller than the wavelength, and a value for a range is a mean over photon energy. The dip is the lowest clear local minimum from 390 to 750 nm, and its place is only rough.", "Local fields would change ε most for light polarised perpendicular to its layers.", "The lowest plasmon is taken as the first energy at which ε₁ rises through zero with an ε₂ under 2, or under 5 if that zero is sharp. The strongest peak of energy loss can lie far higher."], "values": {"unscreened_plasma_energy_of_free_electrons_eV": 2.24, "least_unscreened_plasma_energy_over_polarisations_eV": 0.92, "polarisation_of_plasmon_and_onset": "in the direction in which the crystal conducts best", "lowest_plasmon_eV": 7.64, "interband_onset_eV": null, "reflectance_percent": {"450 nm": 39, "550 nm": 39, "633 nm": 41, "650 nm": 42}, "permittivity_at_633_nm": {"ε1": 8.0, "ε2": 12}, "dip_in_reflectance": {"wavelength_nm": 580, "reflectance_percent": 38}, "interband_ε2": {"0.5 eV": 19, "0.75 eV": 8.4, "1 eV": 11, "1.25 eV": 14, "1.5 eV": 14, "2 eV": 12, "3 eV": 12, "5 eV": 8.6}, "colour_CIELAB": {"L*": 69, "a*": -1, "b*": 0, "C*": 1}, "sunlight_absorbed_by_an_opaque_piece_percent": 58, "daylight_through_a_10_nm_film_percent": 34, "width_of_hyperbolic_range_eV": 0.05, "absorption_of_a_small_sphere_in_water_um2_per_um3": {"400 to 700 nm": 11, "700 to 1350 nm": 3.5}, "mean_interband_ε2_from_800_to_2500_nm": 12}, "structure": {"cell": {"a": 11.824, "b": 3.02, "c": 9.664, "beta": 115.86}, "sites": [["Rh", "2a", 0, 0, 0], ["V", "4i", 0.3221, 0, 0.7082], ["S", "4i", 0.0106, 0, 0.2437], ["S", "4i", 0.2154, 0, 0.1305], ["S", "4i", 0.3315, 0, 0.4561]], "relaxed_in": "r²SCAN+rVV10", "starting_structure": "a calculated one from the Alexandria database"}, "ground_state": {"method": "r²SCAN+rVV10", "program": "dft", "energy_above_hull_meV_per_atom": 147, "magnetic_order": "none"}, "notes_on_the_results": {"notes": ["The free electrons' plasma energy is 2.24 eV (3.4 along b, 1.6 at 43° from c and 0.9 at 18° from a). The plasmon is given for light polarised in the direction in which the crystal conducts best. That polarisation's ε₁ first rises through zero at 0.78 eV, but with an ε₂ of 9.9 that is too damped to count as a plasmon. The lowest zero that is sharp, or has little loss, is the plasmon at 7.64 eV.", "Up to 8 eV, the mean ε₂ of the transitions between bands has local peaks of 20 at 0.5 eV, 15 at 1.4 eV and 13 at 3.9 eV. For light polarised in the direction in which the crystal conducts best, the ε₂ of the transitions between bands is already over 1 at 0.3 eV, the lowest energy that is looked at, so no onset is given. A clear window, in which it stays under 1 just above the plasmon, is looked for only where the plasmon lies under 5 eV.", "At 633 nm, by axis, ε is 2.5 + 12i along b, 10 + 19i nearly perpendicular to the ab plane and 11 + 6.2i at 6° from a. Depending on the polarisation, the reflectance runs from 33 to 48%, a contrast of 15 points.", "The absorption of a small sphere of it in water has no strong, clear peak between 0.5 and 5 eV, but rises to 51 μm² per μm³ by 5 eV. The sphere's plasmon needs ε₁ near −3.5 and a small ε₂.", "From 0.3 eV, the lowest energy that is looked at, to 0.35 eV the crystal is hyperbolic: ε₁ is negative for one polarisation and positive for another, and in both larger in size than ε₂. The loss matters least at 0.32 eV, where ε is −59 + 44i along b and 5.5 + 3.7i at 9° from a. Its upper end is set by the negative ε₁, and just beyond it ε is −38 + 40i along b."]}, "run_times": {"this_property": ["r²SCAN+rVV10 single point with independent-particle optics (9 atoms, 432 k-points, 102 bands, k·p interpolation between the k-points): 39 s on 16 vCPUs (AMD EPYC)."]}}